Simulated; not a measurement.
{"formula": "Sc3Fe2Si4", "space_group": "C2/m", "property": "orbital make-up of the electronic states", "method": {"name": "r²SCAN, with Löwdin's projections of the states", "program": "our DFT code", "known_error": "In our tests on 61 crystals, our DFT code and VASP agreed within 0.05 eV on a centre and 1 point on a share nine times in ten, but another choice of orbitals often changes a share by 10 to 60% of itself, and typically moves a centre by 0.1 eV, or by 0.3 for an early metal's d and 0.7 for a metal's p."}, "notes": ["Our DFT code projects the states on free atoms' orbitals, made orthogonal by Löwdin's method, and our own script averages over energy, so counts and shares are approximate.", "A shell's centre is the mean energy of the middle 80% of its filled states, over all its element's atoms, and its marks are the means around their 10% and 90% points. Its count includes its share of the bonds, so a formally empty shell has one too.", "Energies are from the Fermi level, and states are counted down to −12 eV, or −17 for Sc 3d and Si 3p. A shell may have gaps between its marks, so its centre is a mean and needn't be a level. Weight in a distant band can pull a mark far out, and the centre too.", "Densities of states are of both spins, and are converged to about 5%, except beside narrow peaks and in dips. Those at the Fermi level are averaged over about 0.1 eV, so beside a steep edge they take in its tail.", "The rest of the states lies in shells that aren't named, such as most elements' outer s, or in no orbital, as between the atoms. Most metals' empty p shells aren't projected on, so their neighbours' counts and shares take in part of that weight.", "The d shell of Sc is wide enough to take in part of the neighbours' states, so its weight in the filled states and at the Fermi level can be too high.", "The remaining notes are on the crystal's structure and ground state.", "r²SCAN puts the magnetic metals Cr, Fe and Co too low in energy beside many of their compounds, so one that has been made can seem unstable, most of all where that element is among its competing phases.", "r²SCAN can give a metal moments that are too large, or that the real one lacks, and can choose the wrong order."], "caution": "The crystal's structure or ground state is in some doubt; see the notes after the results.", "values": {"filled_shells": {"Sc 3d": {"electrons_per_atom": 2.0, "centre_eV": -2.23, "lower_mark_eV": -6.6, "upper_mark_eV": -0.4}, "Fe 3d": {"electrons_per_atom": 7.0, "centre_eV": -2.17, "lower_mark_eV": -4.0, "upper_mark_eV": -0.7}, "Si 3p": {"electrons_per_atom": 3.1, "centre_eV": -3.45, "lower_mark_eV": -6.6, "upper_mark_eV": -1.3}}, "states_at_the_fermi_level_per_eV_per_atom": 0.41, "mean_states_per_eV_per_atom_in_ranges_from_the_fermi_level": {"−1.5 to 0 eV": 0.69, "−0.3 to 0 eV": 0.42, "0 to 0.3 eV": 0.6, "0 to 1.5 eV": 0.55}, "shares_at_the_fermi_level_percent": {"Fe 3d": 38, "Sc 3d": 38, "Si 3p": 14, "the rest": 9}, "states_at_the_fermi_level_per_eV_per_atom_of_its_element": {"Sc 3d": 0.48, "Fe 3d": 0.71, "Si 3p": 0.13}}, "structure": {"cell": {"a": 9.889, "b": 3.973, "c": 7.594, "beta": 108.58}, "sites": [["Sc", "2a", 0, 0, 0], ["Sc", "4i", 0.3733, 0, 0.3092], ["Fe", "4i", 0.3201, 0, 0.6471], ["Si", "4i", 0.0948, 0, 0.4118], ["Si", "4i", 0.2816, 0, 0.9258]], "relaxed_in": "r²SCAN", "starting_structure": "a calculated one from the Alexandria database"}, "ground_state": {"method": "r²SCAN", "program": "our DFT code", "energy_above_hull_meV_per_atom": 50, "magnetic_order": "antiferromagnetic"}, "notes_on_the_results": {"notes": ["Within 1.5 eV of the Fermi level the density of states, per eV and atom and averaged over about 0.1 eV, is highest (0.90) at −1.05 eV. Within 1.5 eV of the Fermi level it is lowest (0.38) at −0.05 eV.", "The remaining notes are on the crystal's structure and ground state.", "In its magnetic order, a distortion shifts atoms by up to 0.02 Å, which is averaged out in the structure that is given."]}, "run_times": {"this_property": ["Our DFT code, r²SCAN single point with density of states (18 atoms, 175 k-points, 1,134-point k-mesh for the density of states, spin-polarised): 6.0 min on 16 vCPUs (AMD EPYC)."]}}